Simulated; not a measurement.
{"material": "amorphous Ge₂₀Se₇₃S₇", "family": "infrared chalcogenide glasses", "design": {"base": "Se", "second": "Ge", "second_percent": 20, "third": "S", "third_percent": 7, "fourth": null, "fourth_percent": 0}, "nominal_atomic_percent": {"Ge": 20.0, "S": 7.0, "Se": 73.0}, "method": "One cell of this glass, which learned potentials quenched from the melt and DFT then relaxed. One cell's values scatter about the glass's. The melts were cooled under a load, which was chosen to bring six trial glasses near their measured densities. So fast a quench leaves more disorder than a real glass has, and the composition may really crystallise or unmix. VASP then calculated the cells in r²SCAN+rVV10 at one k-point, without spin. A cell counts as relaxed if no force is over 0.15 eV/Å. A learned potential proposes how the ions follow a strain or a field, and directions in which it slides are pinned. That can leave one cell's modulus a fifth too high. The moduli are Voigt's averages, an upper bound. Neighbours are counted within 0.4 Å of the sum of their covalent radii but not across four-membered rings, and their means are over the atoms. The mean bond length averages each kind of bond's median. The formation energy is from the elements' crystals and molecules, whose runs had their own cutoff and k-meshes, with no correction. The electrons' responses are plain r²SCAN's. The spectrum is of independent electrons on a finer mesh, with the empty bands raised by HSE06's shift. Tauc's line is fitted where α is 100,000 to 400,000 per cm. The index is at 1550 nm, from that spectrum alone. The index leaves out the defects' absorption, below the Tauc gap or under 0.25 eV in r²SCAN. A nearly gapless cell's index can be a fifth from the others'.", "check_against_measurements": {"summary": "Against measurements on chalcogenide films and glasses, this method's mean error, and its root-mean-square error in a change, were: density 3% low and 4% (32 cases, and 1 with no value); Young's modulus 14% low and 20% (32 cases); index 7% high and 11% (18 cases); dielectric constant κ 4% high and 24% (8 cases, and 2 with no value); Tauc gap 22% low and 29% (27 cases). Over amorphous materials of all sorts, they were 1% high and 2% for 50 bond lengths, and 1% high and 13% for 53 coordination numbers. Between like materials the Tauc gap did no better than predicting no change. There were too few cases to judge dielectric constant κ. No formation energy or thermal conductivity was compared.", "properties": {"density": {"bar": "met", "least_change_taken_as_resolved": "10%"}, "Young's modulus": {"bar": "missed, with an error in a change of 20%, against a bar of 13% and 44% for predicting no change", "least_change_taken_as_resolved": "22%"}, "refractive index": {"bar": "missed, with an error in a change of 11%, against a bar of 3.5% and 22% for predicting no change", "least_change_taken_as_resolved": "13%"}, "mean bond length": {"bar": "missed, with an error in a change of 2.7% among films, against a bar of 2% and 22% for predicting no change", "least_change_taken_as_resolved": "4%"}, "mean coordination number": {"bar": "missed, with an error in a change of 13% (15% among films), against a bar of 10% and 69% for predicting no change", "least_change_taken_as_resolved": "17%"}}, "failed": {"Tauc gap, between like materials": "an error in a change of 29%, against a bar of 9% and 24% for predicting no change"}}, "atoms_in_the_cell": {"Ge": 20, "S": 7, "Se": 73}, "density_g_per_cm3": 3.834, "youngs_modulus_gpa": 10.488, "mean_coordination": 2.4, "mean_bond_length_angstrom": 2.352, "formation_energy_ev_per_atom": -0.106, "static_dielectric_constant": 6.731, "refractive_index": 2.334, "tauc_gap_ev": 1.695, "bulk_modulus_gpa": 8.813, "shear_modulus_gpa": 4.029, "electronic_dielectric_constant": 5.442, "hse06_gap_between_levels_at_gamma_ev": 2.133, "failures": [], "structure_from_the_learned_potential": {"cubic_cell_side_angstrom": 14.621, "positions_angstrom": {"Ge": [[7.173, 9.391, 9.37], [12.905, 12.093, 1.167], [11.412, 3.845, 6.524], [6.932, 6.428, 10.912], [7.89, 8.282, 3.58], [9.791, 2.534, 14.245], [5.708, 10.396, 3.25], [0.763, 1.041, 14.245], [6.987, 3.336, 12.569], [11.938, 9.518, 13.798], [9.837, 8.356, 11.412], [2.99, 3.281, 5.978], [10.428, 6.207, 4.896], [12.826, 2.632, 1.344], [6.982, 0.236, 14.336], [0.977, 4.664, 0.377], [2.148, 5.023, 3.676], [3.756, 14.444, 12.713], [12.459, 1.479, 8.225], [4.115, 12.912, 3.253]], "S": [[13.947, 10.392, 13.231], [5.044, 11.735, 4.91], [10.597, 10.286, 12.186], [6.705, 10.368, 7.404], [5.65, 7.798, 9.691], [2.682, 3.353, 8.214], [9.435, 4.329, 5.593]], "Se": [[11.98, 9.809, 5.125], [12.337, 1.775, 5.869], [3.402, 8.434, 7.261], [5.465, 0.251, 2.853], [8.016, 10.498, 2.73], [1.811, 9.552, 6.032], [7.98, 1.398, 5.095], [0.037, 1.295, 9.051], [11.258, 10.385, 1.252], [7.363, 13.938, 1.872], [7.925, 7.713, 12.654], [8.902, 4.491, 13.302], [9.11, 0.43, 13.325], [2.941, 4.209, 1.594], [0.26, 10.898, 0.541], [8.911, 14.008, 5.818], [11.58, 6.757, 11.616], [10.715, 6.446, 2.555], [12.014, 10.242, 7.397], [5.392, 4.975, 11.966], [11.137, 1.704, 2.725], [6.183, 1.779, 6.536], [13.68, 4.792, 1.845], [13.859, 8.979, 10.339], [1.872, 13.552, 3.773], [9.124, 8.059, 5.615], [5.541, 8.122, 3.858], [9.266, 0.232, 8.031], [4.284, 11.253, 1.56], [7.737, 1.927, 10.773], [2.272, 12.965, 11.637], [1.985, 6.851, 8.379], [12.251, 13.717, 14.156], [7.096, 3.418, 9.075], [0.733, 6.968, 3.522], [8.392, 5.339, 9.351], [14.196, 14.046, 12.908], [0.806, 3.171, 13.158], [3.568, 5.22, 8.923], [8.412, 6.48, 2.134], [0.988, 6.775, 13.893], [4.077, 5.17, 5.07], [0.115, 13.557, 8.997], [14.438, 12.806, 6.816], [2.573, 7.897, 0.564], [13.822, 10.931, 4.183], [14.571, 1.129, 1.816], [1.055, 10.428, 9.853], [0.93, 3.345, 4.844], [5.909, 2.351, 14.447], [12.907, 12.942, 3.38], [11.752, 7.145, 13.924], [7.996, 12.654, 9.716], [1.956, 13.764, 6.12], [2.14, 8.815, 3.817], [9.365, 8.499, 9.11], [4.093, 1.222, 5.499], [7.053, 10.951, 11.108], [11.314, 14.09, 8.828], [3.935, 1.692, 11.259], [12.558, 5.822, 5.842], [4.362, 8.292, 13.749], [3.062, 9.456, 10.524], [3.924, 12.811, 9.884], [12.071, 2.759, 13.721], [5.805, 13.3, 13.022], [11.414, 3.508, 8.881], [6.362, 12.486, 8.043], [9.288, 2.873, 1.904], [13.146, 8.276, 8.255], [2.931, 0.322, 0.232], [3.788, 0.44, 9.218], [3.643, 10.267, 12.703]]}}, "structure_relaxed_by_dft": {"cubic_cell_side_angstrom": 14.771, "positions_angstrom": {"Ge": [[7.396, 9.52, 9.396], [13.053, 12.128, 1.179], [11.659, 3.779, 6.436], [7.088, 6.531, 10.983], [8.086, 8.393, 3.727], [9.834, 2.604, 14.521], [5.82, 10.459, 3.446], [0.712, 1.082, 14.44], [7.069, 3.451, 12.771], [12.144, 9.549, 13.911], [10.038, 8.38, 11.501], [2.761, 3.38, 6.116], [10.623, 6.153, 4.825], [12.908, 2.655, 1.429], [6.97, 0.34, 14.554], [0.926, 4.735, 0.431], [2.025, 5.094, 3.735], [3.762, 14.734, 12.899], [12.61, 1.386, 8.184], [4.102, 12.899, 3.265]], "S": [[14.162, 10.454, 13.382], [4.907, 11.768, 5.026], [10.843, 10.316, 12.257], [7.151, 10.434, 7.347], [5.826, 7.96, 9.789], [2.48, 3.504, 8.348], [9.661, 4.25, 5.515]], "Se": [[12.388, 9.65, 5.062], [12.569, 1.684, 5.822], [3.509, 8.558, 7.458], [5.357, 0.164, 2.935], [8.162, 10.708, 3.171], [1.871, 9.525, 6.126], [7.496, 1.851, 5.497], [0.031, 1.147, 9.002], [11.407, 10.392, 1.211], [7.362, 14.23, 1.966], [8.101, 7.801, 12.73], [8.964, 4.59, 13.597], [9.141, 0.496, 13.6], [2.893, 4.308, 1.661], [0.275, 10.959, 0.57], [8.831, 14.753, 5.517], [11.765, 6.768, 11.719], [10.866, 6.498, 2.486], [12.252, 9.971, 7.351], [5.53, 5.124, 12.103], [11.217, 1.767, 2.841], [5.677, 1.313, 6.941], [13.784, 4.822, 1.902], [14.198, 9.029, 10.339], [1.846, 13.607, 3.637], [9.379, 7.994, 5.672], [5.73, 8.155, 3.984], [9.329, 0.546, 7.84], [4.524, 11.233, 1.609], [7.862, 2.035, 10.998], [2.325, 13.192, 11.818], [2.357, 7.036, 8.869], [12.386, 13.799, 14.362], [7.111, 3.442, 9.279], [0.694, 7.082, 3.522], [8.471, 5.354, 9.426], [14.321, 14.188, 13.115], [0.734, 3.228, 13.371], [3.773, 5.186, 8.907], [8.574, 6.761, 2.08], [0.855, 6.909, 14.194], [3.848, 5.31, 5.261], [0.137, 13.539, 8.954], [14.538, 12.66, 6.822], [2.61, 7.983, 0.519], [14.148, 10.969, 4.168], [14.652, 1.13, 1.862], [1.152, 10.63, 9.983], [0.777, 3.385, 4.83], [5.905, 2.464, 14.623], [13.072, 12.932, 3.421], [11.922, 7.165, 14.026], [8.002, 12.909, 9.615], [1.762, 13.817, 5.987], [2.254, 8.792, 3.928], [9.576, 8.543, 9.196], [3.812, 1.307, 5.527], [7.18, 11.19, 11.043], [11.225, 14.262, 8.674], [4.029, 1.82, 11.422], [12.771, 5.785, 5.744], [4.323, 8.309, 13.739], [3.286, 9.858, 10.582], [3.86, 13.144, 9.981], [12.127, 2.773, 13.97], [5.781, 13.536, 13.259], [11.694, 3.5, 8.793], [6.525, 12.514, 7.858], [9.385, 2.966, 2.038], [13.588, 8.179, 8.273], [2.902, 0.417, 0.277], [3.51, 0.619, 9.405], [3.726, 10.401, 12.848]]}}, "run_times": ["melt and quench on a learned NEP in LAMMPS, and an anneal on PET-MAD-S 1.6, 6 runs (100 atoms): 1,062 to 1,109 s each on 4 vCPUs (AMD EPYC).", "r²SCAN+rVV10 relaxation in VASP, 6 runs (100 atoms): 671 to 1,289 s each on 16 vCPUs (AMD EPYC, Intel Xeon).", "r²SCAN response to a field in VASP, 4 runs (100 atoms): 1,741 to 2,707 s each on 16 vCPUs (AMD EPYC).", "r²SCAN+rVV10 force constants in VASP, 4 runs (100 atoms): 553 to 916 s each on 16 vCPUs (AMD EPYC, Intel Xeon).", "r²SCAN+rVV10 elastic constants in VASP, 6 runs (100 atoms): 921 to 1,697 s each on 16 vCPUs (AMD EPYC, Intel Xeon).", "HSE06 levels in VASP, 4 runs (100 atoms): 236 to 275 s each on 16 vCPUs (AMD EPYC, Intel Xeon).", "r²SCAN optical spectrum in VASP, 4 runs (100 atoms): 557 to 936 s each on 16 vCPUs (AMD EPYC)."]}